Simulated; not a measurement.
{"formula": "Cu2AgAu2Zn2", "space_group": "C2/m", "property": "relaxed structure and formation energy", "method": {"name": "r²SCAN", "program": "dft", "known_error": "On alloys and other crystals with few anions or none in our tests, it missed measured formation enthalpies by 0.05 eV per atom and volumes by 1.5% on average. Its competing phases and elements may have used any of our builds. Put on one zero, their energies agreed within 0.13 meV per atom in nine of ten, but about one magnetic run in fifty ended in another state."}, "notes": ["A learned potential took the relaxation's first steps, and DFT finished it. No distortion of lower symmetry was looked for, except any that an order of spins or orbitals brings, so the crystal may be unstable against one.", "The values with spin–orbit coupling rest on a further run, with no atom moved. All the others leave it out.", "The hull is built from a list of measured and predicted phases of these elements, in the same method. Most of those were relaxed by a learned potential and then loosely by DFT, which in a few left the potential's cell as it was.", "In our tests the cohesive energies of 22 transition metals missed by 0.4 eV per atom on average, and a compound carries its elements' errors in proportion.", "The states at the Fermi level are averaged over about 0.1 eV.", "The formation energy is relative to fcc Cu, fcc Ag, fcc Au and hcp Zn.", "Our list of phases has no other structure of this formula, so none was compared."], "structure": {"cell": {"a": 8.76, "b": 3.78, "c": 6.296, "beta": 96.86}, "sites": [["Cu", "4i", 0.1313, 0, 0.4302], ["Ag", "2a", 0, 0, 0], ["Au", "4i", 0.2814, 0, 0.8238], ["Zn", "4i", 0.425, 0, 0.3046]], "relaxed_in": "r²SCAN", "before_relaxation": {"source": "a calculated one from the Alexandria database", "space_group": "C2/m", "cell": {"a": 8.883, "b": 3.831, "c": 6.398, "beta": 97.29}, "sites": [["Cu", "4i", 0.1321, 0, 0.4297], ["Ag", "2a", 0, 0, 0], ["Au", "4i", 0.2815, 0, 0.8249], ["Zn", "4i", 0.4252, 0, 0.3037]]}}, "values": {"formation_energy_eV_per_atom": -0.102, "energy_above_hull_meV_per_atom": 41, "cohesive_energy_eV_per_atom": 3.02, "band_gap_eV": 0.0, "states_at_fermi_level_per_eV_per_atom": 0.23, "unenhanced_sommerfeld_coefficient_mJ_per_K2_per_mol_of_atoms": 0.55, "density_g_per_cm3": 12.19, "volume_Å3_per_atom": 14.79, "magnetic_order": "none", "formation_energy_with_spin_orbit_eV_per_atom": -0.108, "band_gap_with_spin_orbit_eV": 0.0, "states_at_fermi_level_with_spin_orbit_per_eV_per_atom": 0.24, "dimensions_of_bonding": 3, "is_polar": false, "nearest_neighbours_Å": {"Cu–Cu": 2.56, "Cu–Zn": 2.61, "Cu–Au": 2.65, "Cu–Ag": 2.81}, "neighbours": {"Cu": "3 Cu (1 at 2.56 and 2 at 2.87 Å), 5 Zn (2 at 2.61, 2 at 2.67 and 1 at 2.78 Å), 3 Au (2 at 2.65 and 1 at 2.66 Å) and 1 Ag at 2.81 Å [cuboctahedron]", "Ag": "2 Cu at 2.81 Å, 6 Au at 2.82 Å and 4 Zn at 2.83 Å [cuboctahedron]", "Au": "3 Cu (2 at 2.65 and 1 at 2.66 Å), 4 Zn (2 at 2.67, 1 at 2.79 and 1 at 3.14 Å), 3 Ag at 2.82 Å and 2 Au at 3.01 Å [cuboctahedron]", "Zn": "5 Cu (2 at 2.61, 2 at 2.67 and 1 at 2.78 Å), 1 Zn at 2.65 Å, 4 Au (2 at 2.67, 1 at 2.79 and 1 at 3.14 Å) and 2 Ag at 2.83 Å [cuboctahedron]"}, "shortest_distances_of_other_pairs_Å": {"Ag–Ag": 3.78}, "lowest_mixture_of_other_formulas": [{"formula": "Cu2AuZn", "space_group": "P4/mmm", "share_of_atoms": 0.571, "formation_energy_eV_per_atom": -0.124, "structure_is_from": "Alexandria"}, {"formula": "AgAuZn", "space_group": "P6_3/mmc", "share_of_atoms": 0.429, "formation_energy_eV_per_atom": -0.169, "structure_is_by_analogy": true}], "energy_above_that_mixture_meV_per_atom": 41}, "notes_on_the_results": {"notes": ["No lower state came from starting with parallel spins."]}, "run_times": {"relaxation_and_ground_state": ["The learned potential PET-MAD, first guess at the structure, which DFT may not use (7 atoms): 11 s on 4 vCPUs (Intel Xeon).", "r²SCAN single point, 5 runs (7 atoms): from 11 s (320 k-points, light settings) to 26 s (864 k-points) on 4 vCPUs (AMD EPYC), summing to 86 s.", "r²SCAN relaxation, 2 runs (7 atoms, 5 steps): 12 s (400 k-points) and 20 s (864 k-points) on 16 vCPUs (AMD EPYC).", "r²SCAN single point with band energies (7 atoms, 480 k-points, bands at 593 k-points): 9 s on 16 vCPUs (AMD EPYC).", "r²SCAN single point with density of states (7 atoms, 240 k-points, 1,920-point k-mesh for the density of states): 10 s on 16 vCPUs (AMD EPYC).", "r²SCAN+SOC single point with density of states (7 atoms, 240 k-points, 1,920-point k-mesh for the density of states): 35 s on 16 vCPUs (AMD EPYC).", "Together these used 29 vCPU-minutes."]}}